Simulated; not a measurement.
{"defect": "interstitial H", "place": "3.0 Å inside the electrode from interface 1", "stack": "amorphous HfO₂ between Pt(111) electrodes", "series": ["Interstitial H, in a stack of amorphous HfO₂ between Pt(111) electrodes, by its depth", "Interstitial H inside the electrode, for amorphous HfO₂ between electrodes, by the electrode"], "model": "The clean cell has 213 atoms and an area of 101 Å², with sides of 10.0 and 10.0 Å. It repeats the electrode and the oxide with no vacuum, so it's a shorted capacitor with two interfaces, whose outer planes of metal are 19.1 Å apart. The electrode is 5 atomic planes of fcc Pt(111). It has r²SCAN's lattice. The oxide has its exact formula, with no further oxygen for the electrode. So thin a glass lies partly in layers along the electrodes. The learned potential PET-MAD melted the oxide and cooled it over 19 ps to its bulk's density, with springs that kept the electrode whole and the layers from mixing. r²SCAN took the lowest of 3 such stacks, tried 28 local disturbances on it (none of the last round lowered it by over 0.06 eV), and relaxed its atoms and period. It is one model, and a real interface has many structures. A barrier comes from a straight line through the oxide's inner potentials, extended towards the metal, though in a glass they can bend. ", "method": "Plane-wave PAW DFT, with waves that fade out about a cutoff of 510 eV and end at 561, a shifted 2×2×1 k-mesh and 0.2 eV of Gaussian smearing, extrapolated to none. The meta-GGA r²SCAN relaxed all the atoms. The screened hybrid HSE06, the meta-GGA LAK and the GGA PBEsol are single points on its structures. Each functional's last run had a search for lower electronic states, and a free spin unless a note says otherwise. A hybrid gives the oxide the widest gap of these, and is the least suited to the metal. The learned potential PET-MAD tried it in 14 voids of this region, and relaxed 20 more starts around the best. r²SCAN relaxed 5 of the resulting forms. Before r²SCAN's lowest form was chosen, another learned potential relaxed 64 distortions of the best so far, and r²SCAN relaxed 3 of the new forms that it gave. The lattice is the clean stack's. Every formation energy includes r²SCAN's step to a 4×4×1 mesh, which is +0.00 eV. The oxide's band edges are its bulk's in the same functional, lined up by the potential at its inner atoms. A glass's lie in the tails of its bands. The cell is neutral, so any charge on the defect comes from the electrodes, whose Fermi level sets it. Every value is for this cell's 9.9 × 10¹³ defects per cm², with no correction to a lone defect. Inside the oxide that density favours smaller charges, lowers a positive defect's levels and raises a negative one's. No value has vibrations or temperature.", "known_errors": "Against 10 measured barriers for electrons, in stacks with stoichiometric interfaces, HSE06 was 1.34 eV off on average (42% of their size), mostly too low. That failed our check, as it did no better between like cases than predicting no change. Against 8 measured barriers for electrons, in stacks with oxidised interfaces, HSE06 was 0.80 eV off on average (25% of their size), mostly too low. That failed our check, as it did no better between like cases than predicting no change. A defect's shift of the barrier had the measured sign in 9 of 9 cases in HSE06, as a median over sites, though 7 of those medians were under 0.1 eV. No formation energy or size of a shift was checked. Where this model's barriers differ from a real gate's, a defect inside the oxide can take another charge there, and its energy differs by about its charge times that. In r²SCAN, doubling the cell's area (at one k-point) lowered the formation energies of charged defects inside the oxide by 0.07 to 0.21 eV in HfO₂ (four cases, averaging 3.5% of their mean size) and by 0.4 to 0.5 eV in SiO₂ (three, 23%). It moved two in amorphous Al₂O₃ by −0.1 and +0.7 eV, the second of which had rebuilt the small cell's glass, and two at an interface by up to 0.06 eV. A harder search, from other random starts, agreed within 0.02 eV in 22 of 23 sampled cases, and lowered one O vacancy in a glass by 1.4 eV (23%). Both used only PET-MAD. Further starts from another learned potential lowered 5 of 50 cases by over 0.1 eV, by a median of 0.4 eV (19%) and up to 4.8, and the method says whether this case had those. No search annealed, so a lower form can still be missed, above all in a glass.", "notes": ["With a free spin HSE06 makes a false magnet of this electrode (0.46 μB on its average atom), so its values here have no spin.", "With a free spin LAK makes a false magnet of this electrode (0.43 μB on its average atom), so its values here have no spin."], "conventions": "A formation energy exchanges atoms with H₂ molecules. Edges and peaks count from the Fermi level, and the near atoms' places from the defect, with z rising through the oxide from interface 1 to 2. The barrier runs from the Fermi level to the oxide's conduction edge. The bands' shift fades towards a far electrode because the two are shorted. The barrier's shift follows that of the bands back to the nearer interface, and a positive one raises the electrode's effective work function.", "formation_energy_eV": {"HSE06": 0.18, "LAK": 0.47, "r²SCAN": 0.4, "PBEsol": 0.26}, "electron_barrier_of_the_clean_interface_eV": {"HSE06": 3.23, "LAK": 2.77, "r²SCAN": 2.7, "PBEsol": 2.36}, "shift_of_that_barrier_eV": {"HSE06": 0.02, "LAK": 0.02, "r²SCAN": 0.02, "PBEsol": 0.02}, "agreement_of_the_functionals": {"formation_energy": "the same sign in all, with a spread of 0.29 eV, or 89% of its mean size", "shift_of_the_barrier": "within 0.02 eV of zero in all, with a spread of 0.00 eV"}, "relaxed_structure": {"r²SCAN": {"bonds_angstrom": {"H214": {"Pt54": 1.8, "Pt58": 1.81, "Pt55": 1.82, "Pt40": 1.86}}, "largest_move_of_a_host_atom_angstrom": {"within 5 Å": 0.14, "beyond": 0.05}, "near_atoms_angstrom": {"H214": [0.0, 0.0, 0.0], "Pt54": [-1.18, -1.23, 0.57], "Pt58": [1.61, -0.45, 0.72], "Pt55": [-0.38, 1.64, 0.69], "Pt40": [0.0, -0.06, -1.86], "Pt41": [0.77, 2.6, -1.59], "Pt44": [2.66, 0.67, -1.61], "Pt37": [-1.91, 1.93, -1.66], "Pt51": [-3.05, 0.82, 0.53], "Pt43": [1.89, -2.05, -1.61], "Pt68": [-1.47, 0.34, 2.9], "Pt36": [-2.71, -0.75, -1.7], "Pt57": [0.78, -3.13, 0.7], "Pt59": [2.3, 2.23, 0.84], "Pt39": [-0.77, -2.77, -1.68], "Pt71": [0.39, -1.57, 3.04], "Pt72": [1.14, 1.11, 3.12]}}}, "other_minima_without_the_electronic_search": {"r²SCAN": [{"eV_higher": 0.05, "bonded_to": "four Pt"}, {"eV_higher": 0.15, "bonded_to": "three Pt"}]}, "electrons": {"HSE06": {"oxide_edges_nearest_the_defect_in_the_clean_stack_eV": {"valence": -2.33, "conduction": 3.23}, "bader_charges": {"H214": -0.01, "Pt54": 0.02, "Pt58": -0.01, "Pt55": 0.01, "Pt40": 0.02}, "their_changes_from_the_clean_stack": {"Pt54": 0.01, "Pt58": 0.01, "Pt55": 0.01, "Pt40": 0.0}, "shift_of_the_oxide's_bands_eV_by_distance_from_that_interface": {"4 Å": 0.01, "7 Å": 0.02, "10 Å": 0.02, "12 Å": 0.01, "15 Å": 0.01}}, "LAK": {"oxide_edges_nearest_the_defect_in_the_clean_stack_eV": {"valence": -1.82, "conduction": 2.77}, "bader_charges": {"H214": -0.09, "Pt54": 0.04, "Pt58": 0.02, "Pt55": 0.03, "Pt40": 0.03}, "their_changes_from_the_clean_stack": {"Pt54": 0.03, "Pt58": 0.03, "Pt55": 0.03, "Pt40": 0.01}, "shift_of_the_oxide's_bands_eV_by_distance_from_that_interface": {"4 Å": 0.01, "7 Å": 0.02, "10 Å": 0.02, "12 Å": 0.01, "15 Å": 0.0}}, "r²SCAN": {"oxide_edges_nearest_the_defect_in_the_clean_stack_eV": {"valence": -1.75, "conduction": 2.7}, "bader_charges": {"H214": -0.05, "Pt54": 0.03, "Pt58": 0.01, "Pt55": 0.02, "Pt40": 0.03}, "their_changes_from_the_clean_stack": {"Pt54": 0.02, "Pt58": 0.02, "Pt55": 0.02, "Pt40": 0.01}, "spin_on_the_near_atoms_muB": 0.0, "shift_of_the_oxide's_bands_eV_by_distance_from_that_interface": {"4 Å": 0.01, "7 Å": 0.02, "10 Å": 0.02, "12 Å": 0.01, "15 Å": 0.0}}, "PBEsol": {"oxide_edges_nearest_the_defect_in_the_clean_stack_eV": {"valence": -1.53, "conduction": 2.36}, "bader_charges": {"H214": -0.01, "Pt54": 0.02, "Pt58": 0.01, "Pt55": 0.01, "Pt40": 0.02}, "their_changes_from_the_clean_stack": {"Pt54": 0.01, "Pt58": 0.01, "Pt55": 0.01, "Pt40": 0.0}, "spin_on_the_near_atoms_muB": 0.0, "shift_of_the_oxide's_bands_eV_by_distance_from_that_interface": {"4 Å": 0.01, "7 Å": 0.01, "10 Å": 0.02, "12 Å": 0.01, "15 Å": 0.0}}}, "run_times": ["survey of an interstitial's places with the learned potential PET-MAD (214 atoms): 106 s on 16 vCPUs (AMD EPYC).", "search of the defect's forms with the learned potential PET-MAD (214 atoms): 174 s on 16 vCPUs (AMD EPYC).", "relaxation with r²SCAN, 9 runs (213 to 214 atoms): 173 to 899 s each on 16 vCPUs (AMD EPYC, AMD EPYC 9755, Intel Xeon 6975P-C, Intel Xeon Platinum 8488C).", "single point with r²SCAN, 4 runs (213 to 214 atoms): 204 to 1,919 s each on 32 vCPUs (AMD EPYC, AMD EPYC 9755).", "relaxations with a learned potential, and not DFT (214 atoms): 12 s on one shared H100.", "single point with HSE06, 2 runs (213 atoms): 77 to 437 s each on one H200.", "single point with HSE06 (214 atoms): 78 s on one H100.", "single point with LAK (213 atoms): 2,250 s on 32 vCPUs (AMD EPYC).", "single point with LAK, 2 runs (213 to 214 atoms): 518 to 755 s each on 16 vCPUs (AMD EPYC, Intel Xeon 6975P-C).", "single point with PBEsol, 2 runs (213 to 214 atoms): 351 to 1,132 s each on 32 vCPUs (AMD EPYC, AMD EPYC 9755)."]}